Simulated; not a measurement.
{"formula": "ScMgCu10", "space_group": "Pmmm", "property": "Bader charges", "method": {"name": "r²SCAN, with Bader's analysis of the density", "program": "our DFT code", "known_error": "In our tests on over 100 crystals, our DFT code's and VASP's mean charges of an element differed by 0.01 e in the median, and by about 0.3 e at most, in perchlorates, where our DFT code's match a calculation with all the electrons."}, "notes": ["Sites are numbered by element in the order of the structure's list, and are given only where an element's atoms differ by 0.05 e or more.", "A Bader charge is not an oxidation state: in a salt it's usually smaller, and in an alloy it also counts how the atoms share the space.", "Our own script averages the atoms' charges, and gives any maximum of the density on a bond between two like atoms of a non-metal or metalloid to those atoms.", "Electrons between the atoms, as in an electride, count as an atom's unless the density has a maximum there."], "structure": {"cell": {"a": 4.051, "b": 4.832, "c": 8.35}, "sites": [["Sc", "1a", 0, 0, 0], ["Mg", "1g", 0, 0.5, 0.5], ["Cu", "1d", 0.5, 0, 0.5], ["Cu", "1f", 0.5, 0.5, 0], ["Cu", "2q", 0, 0, 0.3358], ["Cu", "2r", 0, 0.5, 0.1699], ["Cu", "4v", 0.5, 0.2477, 0.2482]], "relaxed_in": "r²SCAN", "starting_structure": "a calculated one from the Alexandria database"}, "values": {"mean_charges_e": {"Sc": 1.66, "Mg": 1.59, "Cu": -0.33}, "charges_of_unlike_sites_e": {"Cu1": -0.26, "Cu2": -0.26, "Cu3": -0.42, "Cu4": -0.41, "Cu5": -0.27}, "mean_basin_volumes_Å3": {"Sc": 11.7, "Mg": 6.7, "Cu": 14.5}}, "ground_state": {"method": "r²SCAN", "program": "our DFT code", "energy_above_hull_meV_per_atom": 47, "magnetic_order": "none"}, "run_times": {"this_property": ["Our DFT code, r²SCAN single point with Bader charges (12 atoms, 540 k-points): 2.3 min on 4 vCPUs (Intel Xeon)."]}}